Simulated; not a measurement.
{"formula": "Lu2O2(O2)", "space_group": "C2/m", "property": "Seebeck coefficient against doping and temperature", "of": {"carriers": "holes"}, "method": {"name": "Boltzmann equation at a constant relaxation time, on HSE06's bands with spin–orbit coupling", "program": "The DFT code and BoltzTraP2 26.3.1", "known_error": "In our only tests with gaps over 1 eV in r²SCAN, on three oxides and TiCoSb, whose gaps reach 2.2 eV, it fell short of all 14 measured coefficients, typically by a third. Our tests had bands that were fitted to HSE06's levels at fewer k-points."}, "notes": ["Each mass is that of one parabolic band with as many holes and the same conductivity or Seebeck coefficient.", "The values without an axis are for grains of all orientations side by side. In so low a symmetry the axes are the conductivity's principal ones, which are found anew at each doping and temperature.", "While one sign of carrier conducts, the coefficient depends on how the relaxation time changes with energy, and not on its length. The second set of values has scattering in proportion to the density of states, which in doped crystals missed measurements by more, nearly always falling short, and sometimes had the wrong sign.", "Doping only moves the Fermi level in the static crystal's bands, which is crude at 10²¹ per cm³. Phonon drag and polarons are left out, and whether the crystal can be so doped or so heated isn't calculated.", "The remaining notes are on the crystal's structure and ground state.", "The gap in r²SCAN is typically 20 to 30% too narrow, by our tests."], "caution": "Some of these results are doubtful; see the notes after them.", "values": {"net_doping_per_cm3": [1e+18, 1e+19, 1e+20, 1e+21], "seebeck_coefficient_microvolt_per_K": {"300 K": [649, 451, 254, 86], "600 K": [749, 551, 355, 181], "900 K": [820, 622, 424, 238]}, "seebeck_coefficient_with_scattering_by_density_of_states_microvolt_per_K": {"300 K": [624, 426, 231, 42], "600 K": [687, 489, 291, 98], "900 K": [739, 541, 343, 152]}, "seebeck_coefficient_by_axis_microvolt_per_K": {"best conducting": {"300 K": [646, 448, 251, 82], "600 K": [747, 549, 353, 182], "900 K": [821, 623, 426, 241]}, "second": {"300 K": [656, 457, 260, 90], "600 K": [751, 552, 356, 178], "900 K": [814, 616, 418, 230]}, "third": {"300 K": [643, 444, 250, 92], "600 K": [755, 557, 361, 191], "900 K": [831, 633, 436, 250]}}, "conductivity_over_relaxation_time_1e18_per_ohm_m_s": {"300 K": [0.013, 0.13, 1.3, 12], "600 K": [0.011, 0.11, 1.1, 10], "900 K": [0.0097, 0.096, 0.96, 9.0]}, "conductivity_over_relaxation_time_by_axis_1e18_per_ohm_m_s": {"best conducting": {"300 K": [0.025, 0.25, 2.4, 21], "600 K": [0.021, 0.21, 2.0, 18], "900 K": [0.017, 0.17, 1.7, 16]}, "second": {"300 K": [0.013, 0.13, 1.3, 12], "600 K": [0.011, 0.11, 1.1, 10], "900 K": [0.0093, 0.093, 0.92, 8.6]}, "third": {"300 K": [0.0032, 0.032, 0.31, 2.7], "600 K": [0.0027, 0.027, 0.27, 2.5], "900 K": [0.0024, 0.024, 0.24, 2.3]}}, "fermi_level_below_the_valence_band_top_eV": {"300 K": [-0.14, -0.08, -0.01, 0.09], "600 K": [-0.33, -0.21, -0.09, 0.06], "900 K": [-0.55, -0.37, -0.19, 0.01]}, "conductivity_mass_in_electron_masses": {"300 K": [2.1, 2.1, 2.1, 2.4], "600 K": [2.5, 2.5, 2.5, 2.7], "900 K": [2.9, 2.9, 2.9, 3.1]}, "seebeck_mass_in_electron_masses": {"300 K": [3.3, 3.3, 3.3, 3.0], "600 K": [3.6, 3.6, 3.6, 4.1], "900 K": [4.2, 4.2, 4.2, 4.4]}, "highest_power_factor_over_relaxation_time_1e10_W_per_m_K2_s": {"300 K": 10, "600 K": 34, "900 K": 51}, "doping_at_that_power_factor_per_cm3": {"300 K": 3e+20, "600 K": 1e+21, "900 K": 1e+21}, "seebeck_coefficient_at_that_power_factor_microvolt_per_K": {"300 K": 165, "600 K": 181, "900 K": 238}, "gap_of_these_bands_eV": 5.87}, "structure": {"cell": {"a": 6.762, "b": 3.577, "c": 6.035, "beta": 95.77}, "sites": [["Lu", "4i", 0.1795, 0, 0.2278], ["O", "4i", 0.1454, 0, 0.8535], ["O", "4i", 0.4042, 0, 0.5478]], "relaxed_in": "r²SCAN", "starting_structure": "a calculated one from the Alexandria database"}, "ground_state": {"method": "r²SCAN", "program": "dft", "energy_above_hull_meV_per_atom": 25, "magnetic_order": "none"}, "notes_on_the_results": {"notes": ["HSE06's levels were calculated at every k-point. A rough fit to them, from r²SCAN's bands, served only to choose the first of those k-points.", "The bands have a gap of 5.87 eV, against a gap of 4.25 eV in r²SCAN with spin–orbit coupling.", "Within 0.3 eV of their top, the valence bands have maxima at the zone-boundary point k = (1, 0, 0) (one valley), at the zone-boundary point k = (1, 0, −0.5) (one valley, 0.15 eV lower) and at the zone-boundary point k = (0.5, 0.5, −0.5) (2 valleys, 0.19 eV lower). Here k is in the reciprocal axes of the conventional cell. Valleys with a barrier of under 15 meV between them count as one. Where two bands cross, the interpolation can make the crossing look like a valley.", "The sums count the calculated bands' states within 1.2 eV of the band edges, with BoltzTraP2's limit on the Fermi function's argument (fd._FD_XMAX) set to 60. For the second set, our script finds the mean squared velocity at each energy in bins of 0.005 meV, on up to eight randomly shifted k-meshes.", "BoltzTraP2 interpolated the bands from 548 k-points that symmetry leaves distinct, and misses further points near the edges by about 1 meV. As a check, the sums were repeated with those further points in the interpolation, with other random shifts. That changes the given tables of Seebeck coefficients and conductivities by 1% or less, with a coefficient's size taken as at least 86 μV/K and at most 500.", "The highest power factor is sought among the dopings of 10¹⁷ to 10²¹ per cm³ that give the coefficient the carriers' own sign, and leave the Fermi level within 0.5 eV of the gap. At 600 and 900 K it is still rising at one of those limits."]}, "run_times": {"this_property": ["r²SCAN+SOC single point with band energies, 5 runs (6 atoms, 128 k-points): from 11 s (bands at 119 k-points) to 13 s (bands at 147 k-points) on 16 vCPUs (AMD EPYC), summing to 59 s.", "r²SCAN+SOC single point with band energies (6 atoms, 128 k-points, bands at 21 k-points): 15 s on 4 vCPUs (AMD EPYC).", "Gaussian-process model of a hybrid's correction to the bands, 4 runs: 1 to 4 s each on 4 vCPUs (Intel Xeon), summing to 11 s.", "HSE06+SOC single point with band energies, 3 runs (6 atoms, 64 k-points, light settings): from 26 s (bands at 20 k-points) to 31 s (bands at 28 k-points) on 16 vCPUs (AMD EPYC), summing to 84 s.", "HSE06+SOC single point with band energies, 4 runs (6 atoms, 64 k-points, light settings): from 36 s (bands at 5 k-points) to 3.3 min (bands at 202 k-points) on 16 vCPUs (Intel Xeon), summing to 9.4 min.", "BoltzTraP2, band interpolation and Boltzmann transport, 2 runs (6 atoms, 6 bands): 26 s (548 irreducible k-points) and 26 s (584 irreducible k-points) on 4 vCPUs (AMD EPYC).", "BoltzTraP2, band interpolation and search for valleys (6 atoms, 6 bands, 548 irreducible k-points): 10 s on 4 vCPUs (AMD EPYC).", "Together these used 3.2 vCPU-hours."]}}